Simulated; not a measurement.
{"formula": "Sr3Pm2UP6", "space_group": "C2/m", "property": "electric field gradients and quadrupole couplings", "method": {"name": "r²SCAN+rVV10", "program": "our DFT code", "known_error": "In our tests on 74 crystals, 83 quadrupole couplings of various elements lay typically 10% from the measured ones, and within 25% four times in five, though small ones can be far off."}, "notes": ["The gradients are for atoms at rest. Vzz is the tensor's principal value of largest size. A coupling is the size of eQVzz/h, for the isotope's tabulated quadrupole moment Q (Stone, IAEA, INDC(NDS)-0833, 2021). A site's number counts its element's sites in the structure's order.", "Spin–orbit coupling is left out, which can move the gradients at and beside U. In our tests it moved some heavy elements' by next to nothing, and Bi's in Bi₂Se₃ by over half.", "Any hyperfine field from the 4f moments of Pm is left out.", "The remaining notes are on the crystal's structure and ground state.", "Pm is calculated as trivalent, with its 4f electrons held in the core, so their moment and levels are left out. Its PAW file is pslibrary's, regenerated with an added f projector that was set by agreement with VASP.", "With spin–orbit coupling a gap in r²SCAN+rVV10 is usually too narrow, so it needn't be nearer the real one than the gap without.", "The ground state's values with spin–orbit coupling are our DFT code's without it, plus the changes that VASP finds in r²SCAN, since our DFT code can't add it with our PAW files that hold 4f electrons in the core."], "caution": "Some of these results are doubtful; see the notes after them.", "structure": {"cell": {"a": 7.211, "b": 12.482, "c": 7.356, "beta": 109.13}, "sites": [["Sr", "2a", 0, 0, 0], ["Sr", "4g", 0, 0.3293, 0], ["Pm", "4h", 0, 0.166, 0.5], ["U", "2d", 0, 0.5, 0.5], ["P", "4i", 0.2637, 0, 0.7184], ["P", "8j", 0.2285, 0.3443, 0.7195]], "relaxed_in": "r²SCAN+rVV10", "starting_structure": "a calculated one from the Alexandria database"}, "values": {"sites": {"Sr1": {"Vzz_1e21_V_per_m2": 4.44, "asymmetry": 0.96, "Vzz_axis": "towards a neighbouring P", "isotope": "87Sr", "quadrupole_coupling_size_MHz": 32.8, "highest_NQR_line_MHz": 5.03}, "Sr2": {"Vzz_1e21_V_per_m2": -2.97, "asymmetry": 0.06, "Vzz_axis": "at 23° to its shortest bond (to P)", "isotope": "87Sr", "quadrupole_coupling_size_MHz": 21.9, "highest_NQR_line_MHz": 3.65}, "Pm": {"Vzz_1e21_V_per_m2": null}, "U": {"Vzz_1e21_V_per_m2": null}, "P1": {"Vzz_1e21_V_per_m2": -0.45, "asymmetry": 0.61}, "P2": {"Vzz_1e21_V_per_m2": -0.45, "asymmetry": 0.4}}}, "ground_state": {"method": "r²SCAN+rVV10", "program": "our DFT code", "energy_above_hull_meV_per_atom": 29, "magnetic_order_without_4f_moments": "none"}, "notes_on_the_results": {"notes": ["In 10²¹ V/m², Vzz comes out as +3.4 (asymmetry 0.01) at Pm. That isn't given as a value, since the 4f electrons are frozen as a round shell, which leaves out their own gradient.", "In 10²¹ V/m², Vzz comes out as +2.53 (asymmetry 0.77) at U. That isn't given as a value, since the f shell may be partly filled, and this calculation can't be relied on for which of its orbitals are filled.", "Where the asymmetry is near 1, Vzz's sign and axis say little.", "The remaining notes are on the crystal's structure and ground state.", "The ground state's band edges weren't searched for again with spin–orbit coupling, so its gap with that may be too wide.", "At its size, the gap in r²SCAN+rVV10 is typically 20 to 40% too narrow, by our tests, and can be under half the real one."]}, "run_times": {"this_property": ["Our DFT code, r²SCAN+rVV10 single point with electric field gradients (12 atoms, 5×5×5 k-mesh): 31 s on 16 vCPUs (Intel Xeon)."]}}